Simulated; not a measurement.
{"formula": "Na3Ca3AlAs4", "space_group": "P6_3mc", "property": "orbital make-up of the electronic states", "method": {"name": "r²SCAN+rVV10, with Löwdin's projections of the states", "program": "our DFT code", "known_error": "In our tests on 61 crystals, our DFT code and VASP agreed within 0.05 eV on a centre and 1 point on a share nine times in ten, but another choice of orbitals often changes a share by 10 to 60% of itself, and typically moves a centre by 0.1 eV, or by 0.3 for an early metal's d and 0.7 for a metal's p."}, "notes": ["Our DFT code projects the states on free atoms' orbitals, made orthogonal by Löwdin's method, and our own script averages over energy, so counts and shares are approximate.", "A shell's centre is the mean energy of the middle 80% of its filled states, over all its element's atoms, and its marks are the means around their 10% and 90% points. Its count includes its share of the bonds, so a formally empty shell has one too.", "Energies are from the valence-band top, and states are counted down to −17 eV. A shell may have gaps between its marks, so its centre is a mean and needn't be a level. Weight in a distant band can pull a mark far out, and the centre too.", "The shares of the highest filled and the lowest empty state are means over any states that are degenerate with them. Those within 0.3 eV can differ, since a flatter band nearby can outweigh that state.", "The empty d shell of Ca is projected on for the shares, and not for the counts.", "The d shell of Ca is wide enough to take in part of the neighbours' states, so its weight in the filled states can be too high.", "The remaining notes are on the crystal's structure and ground state.", "The gap in r²SCAN+rVV10 is typically 20 to 30% too narrow, by our tests."], "caution": "Some of these results are doubtful; see the notes after them.", "values": {"filled_shells": {"Al 3p": {"electrons_per_atom": 2.1, "centre_eV": null, "lower_mark_eV": null, "upper_mark_eV": -1.8}, "As 4s": {"electrons_per_atom": 1.7, "centre_eV": -9.92, "lower_mark_eV": -10.7, "upper_mark_eV": -7.2}, "As 4p": {"electrons_per_atom": 4.7, "centre_eV": -1.62, "lower_mark_eV": -3.4, "upper_mark_eV": -0.6}}, "shares_within_0.3_eV_of_the_valence_band_top_percent": {"As 4p": 89, "Ca 3d": 7, "As 4s": 1, "the rest": 3}, "shares_within_0.3_eV_of_the_conduction_band_bottom_percent": {"Ca 3d": 31, "As 4p": 7, "As 4s": 5, "Al 3p": 4, "the rest": 52}, "shares_of_the_highest_filled_state_percent": {"As 4p": 93, "Ca 3d": 4, "As 4s": 1, "the rest": 2}, "shares_of_the_lowest_empty_state_percent": {"Ca 3d": 24, "As 4s": 9, "As 4p": 4, "Al 3p": 3, "the rest": 59}}, "structure": {"cell": {"a": 9.355, "c": 7.165}, "sites": [["Na", "6c", 0.1364, 0.8636, 0], ["Ca", "6c", 0.4752, 0.5248, 0.3289], ["Al", "2b", "1/3", "2/3", 0.7067], ["As", "2b", "1/3", "2/3", 0.0563], ["As", "6c", 0.1899, 0.8101, 0.6005]], "relaxed_in": "r²SCAN+rVV10", "starting_structure": "a measured one from the Crystallography Open Database"}, "ground_state": {"method": "r²SCAN+rVV10", "program": "our DFT code", "energy_above_hull_meV_per_atom": 0, "magnetic_order": "none"}, "notes_on_the_results": {"notes": ["Part of Al 3p lies far down, among the s bands, which pull its lower mark down to −9.9 eV, and can pull its centre too, which comes out at −4.97 eV, so neither is given as a value.", "The rest of the states lies in shells that aren't named, such as most elements' outer s, or in no orbital, as between the atoms. At the conduction-band bottom it is so large that the named shells are a poor description. Most metals' empty p shells aren't projected on, so their neighbours' counts and shares take in part of that weight."]}, "run_times": {"this_property": ["Our DFT code, r²SCAN+rVV10 single point with density of states, 2 runs (22 atoms, 36 k-points, 392-point k-mesh for the density of states): 50 to 57 s each on 16 vCPUs (AMD EPYC).", "Of these, the runs added for the analysis of the shells (methods run: r²SCAN+rVV10) used 15 vCPU-minutes.", "Of these, the runs added for the analysis of the band edges (methods run: r²SCAN+rVV10) used 13 vCPU-minutes.", "A calculation may also rest on runs that weren't added for it."]}}